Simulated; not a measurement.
{"formula": "Ba3V2O8", "space_group": "R-3m", "property": "relaxed structure and ground state", "method": {"name": "r²SCAN+D3", "program": "dft", "in_general": "The crystal is relaxed with density functional theory in a plane-wave PAW code, using r²SCAN+D3, with spin. That is r²SCAN, a meta-GGA functional, with the D3(BJ) correction for dispersion forces. DFT starts from a learned potential's guess (PET-MAD or PET-OMat) where that lies near the starting structure, and from the starting structure too where the guess goes far. A few collinear magnetic orders are tried wherever a moment survives, and the relaxation keeps the starting symmetry unless such an order lowers it. All this is at 0 K, for perfectly ordered crystals, without zero-point energy, spin–orbit coupling or a Hubbard U. D3 adds an attraction between pairs of atoms, whose strength goes by their elements and their numbers of neighbours. It is used with Becke–Johnson damping and without its three-body term. D4 has one, but its pair terms differ too, since they depend on charges and have other fitted numbers. In the binding between layers, chains or molecules, that difference outweighed the triples in about half of 38 crystals that we compared. For some elements the pairs' strength can change abruptly with the number of neighbours, which put steps of up to 75 meV per atom in the energies of their measured crystals as we scaled the cells. Such steps turned up with Cr, Mn, Fe, Co, Ni, Ge, Mo, Tc, Ru, Pd, In, Sn, W, Re, Tl and Pb, though seldom with some of them."}, "structure": {"cell": {"a": 5.761, "c": 21.29}, "sites": [["Ba", "3a", 0, 0, 0], ["Ba", "6c", 0, 0, 0.205], ["V", "6c", 0, 0, 0.4072], ["O", "6c", 0, 0, 0.3275], ["O", "18h", 0.1615, 0.8385, 0.5656]], "relaxed_in": "r²SCAN+D3", "starting_structure": "a measured one from the Crystallography Open Database", "before_relaxation": {"space_group": "R-3m", "cell": {"a": 5.773, "c": 21.339}, "sites": [["Ba", "3a", 0, 0, 0], ["Ba", "6c", 0, 0, 0.2051], ["V", "6c", 0, 0, 0.4073], ["O", "6c", 0, 0, 0.3282], ["O", "18h", 0.1616, 0.8384, 0.5655]]}}, "values": {"volume_Å3_per_atom": 15.69, "density_g_per_cm3": 5.23, "formation_energy_eV_per_atom": -3.169, "band_gap_eV": 4.21, "least_direct_gap_eV": 4.37, "magnetic_order": "none"}, "measured": ["Measured at an unlisted temperature: a = 5.773 Å and c = 21.339 Å (Solid State Sciences 10, 370, 2008; COD 9017819). The relaxed volume is 0.6% smaller. In the measured cell, the relaxed fractional coordinates put every atom within 0.02 Å of its measured place."], "notes_on_the_results": {"notes": ["Relaxed Ba₃V₂O₈: space group R-3m, 13 atoms in the primitive cell, 15.69 Å³ per atom, 5.23 g/cm³", "Neighbours: Ba1 has 12 O (6 at 2.75 and 6 at 3.33 Å). Ba2 has 10 O (1 at 2.61, 3 at 2.80 and 6 at 2.94 Å). V has 4 O (1 at 1.70 and 3 at 1.71 Å) [VO₄ tetrahedron]. O1 has 1 V at 1.70 Å and 4 Ba (1 at 2.61 and 3 at 3.33 Å). O2 has 1 V at 1.71 Å and 4 Ba (1 at 2.75, 1 at 2.80 and 2 at 2.94 Å). The shortest Ba–V distance is 3.52 Å, Ba–Ba 3.70 Å and V–V 3.95 Å.", "Formation energy: −3.169 eV per atom, from bcc Ba (space group Im-3m), bcc V (space group Im-3m) and O₂ molecules.", "Magnetism: no moments survive from a start with parallel spins.", "Band gap (r²SCAN+D3): 4.21 eV, indirect, from the zone-boundary point k = (0, 0, 1.5) to the zone-boundary point k = (0.5, 0, 0.5). The least direct gap is 4.37 eV, at the zone-boundary point k = (0.5, 0, 0.5). Here k is in the reciprocal axes of the conventional cell."]}, "run_times": {"this_calculation": ["r²SCAN+D3 single point, 2 runs (13 atoms): 8 s (50 k-points, spin-polarised) and 9 s (196 k-points) on 4 vCPUs (AMD EPYC).", "r²SCAN+D3 relaxation (13 atoms, 50 k-points, 6 steps): 10 s on 4 vCPUs (AMD EPYC).", "r²SCAN+D3 single point with band energies, 3 runs (13 atoms, 4×4×4 k-mesh): from 8 s (bands at 29 k-points) to 12 s (bands at 38 k-points) on 4 vCPUs (AMD EPYC), summing to 32 s.", "s-dftd3, D3 dispersion energies at several volumes (13 atoms): 1 s on 4 vCPUs (AMD EPYC).", "Together these used 4.0 vCPU-minutes."]}}